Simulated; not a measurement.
{"formula": "Sn4SeS3", "space_group": "Pm", "property": "Seebeck coefficient against doping and temperature", "of": {"carriers": "electrons"}, "method": {"name": "Boltzmann equation at a constant relaxation time, on r²SCAN's bands with spin–orbit coupling and without rVV10", "program": "The DFT code and BoltzTraP2 26.3.1", "known_error": "In our tests on 18 doped crystals with gaps under 1 eV in r²SCAN, it missed 76 measured coefficients by 24 μV/K in the median, and nine in ten by under 100. Our checks add no k-points between the lines that a note describes, so a value can occasionally be off by several times what they show, above all where many bands cross near an edge, as in a supercell."}, "notes": ["Each mass is that of one parabolic band with as many electrons and the same conductivity or Seebeck coefficient. Those are of the electrons alone, and count the undoped crystal's own among them.", "The values without an axis are for grains of all orientations side by side. In so low a symmetry the axes are the conductivity's principal ones, which are found anew at each doping and temperature.", "While one sign of carrier conducts, the coefficient depends on how the relaxation time changes with energy, and not on its length. The second set of values has scattering in proportion to the density of states, which in doped crystals missed measurements by more, nearly always falling short, and sometimes had the wrong sign.", "Doping only moves the Fermi level in the static crystal's bands, which is crude at 10²¹ per cm³. Phonon drag and polarons are left out, and whether the crystal can be so doped or so heated isn't calculated."], "caution": "Some of these results are doubtful; see the notes after them.", "values": {"net_doping_per_cm3": [1e+18, 1e+19, 1e+20, 1e+21], "seebeck_coefficient_microvolt_per_K": {"300 K": [-392, -204, -72, -44], "600 K": [-505, -312, -160, -83], "900 K": [-518, -404, -234, -115]}, "seebeck_coefficient_with_scattering_by_density_of_states_microvolt_per_K": {"300 K": [-335, -155, -24, -23], "600 K": [-426, -232, -63, -27], "900 K": [-437, -290, -111, -33]}, "seebeck_coefficient_by_axis_microvolt_per_K": {"best conducting": {"300 K": [-387, -198, -61, -52], "600 K": [-484, -290, -150, -97], "900 K": [-419, -388, -218, -131]}, "second": {"300 K": [-391, -203, -71, -38], "600 K": [-500, -306, -127, -71], "900 K": [-521, -363, -292, -99]}, "third": {"300 K": [-409, -219, -93, -34], "600 K": [-556, -364, -220, -69], "900 K": [-651, -473, -192, -101]}}, "conductivity_over_relaxation_time_1e18_per_ohm_m_s": {"300 K": [0.1, 1.0, 8.8, 68], "600 K": [0.093, 0.91, 8.3, 66], "900 K": [0.096, 0.82, 7.7, 63]}, "conductivity_over_relaxation_time_by_axis_1e18_per_ohm_m_s": {"best conducting": {"300 K": [0.14, 1.3, 11, 99], "600 K": [0.11, 1.1, 9.4, 96], "900 K": [0.11, 0.9, 8.2, 91]}, "second": {"300 K": [0.12, 1.2, 10, 62], "600 K": [0.11, 1.1, 9.0, 60], "900 K": [0.1, 0.86, 7.5, 56]}, "third": {"300 K": [0.05, 0.52, 5.6, 42], "600 K": [0.058, 0.58, 6.6, 42], "900 K": [0.077, 0.7, 7.4, 41]}}, "undoped_seebeck_coefficient_microvolt_per_K": {"600 K": -260, "900 K": -196}, "undoped_seebeck_coefficient_with_scattering_by_density_of_states_microvolt_per_K": {"600 K": -480, "900 K": -262}, "undoped_seebeck_coefficient_by_axis_microvolt_per_K": {"best conducting": {"600 K": -13, "900 K": 50}, "second": {"600 K": -371, "900 K": -275}, "third": {"600 K": -883, "900 K": -675}}, "undoped_conductivity_over_relaxation_time_1e18_per_ohm_m_s": {"600 K": 0.0016, "900 K": 0.045}, "undoped_conductivity_over_relaxation_time_by_axis_1e18_per_ohm_m_s": {"best conducting": {"600 K": 0.0025, "900 K": 0.065}, "second": {"600 K": 0.0017, "900 K": 0.045}, "third": {"600 K": 0.00068, "900 K": 0.026}}, "undoped_carriers_of_each_sign_per_cm3": {"600 K": 1.2e+16, "900 K": 3.5e+17}, "fermi_level_above_the_conduction_band_bottom_eV": {"300 K": [-0.05, 0.02, 0.16, 0.4], "600 K": [-0.16, -0.04, 0.13, 0.39], "900 K": [-0.3, -0.13, 0.08, 0.36]}, "conductivity_mass_in_electron_masses": {"300 K": [0.28, 0.28, 0.32, 0.42], "600 K": [0.3, 0.31, 0.34, 0.43], "900 K": [0.34, 0.35, 0.37, 0.45]}, "seebeck_mass_in_electron_masses": {"300 K": [0.45, 0.46, 0.53, 1.5], "600 K": [0.55, 0.56, 0.72, 1.5], "900 K": [0.76, 0.77, 0.92, 1.4]}, "highest_power_factor_over_relaxation_time_1e10_W_per_m_K2_s": {"300 K": 14, "600 K": 46, "900 K": 83}, "doping_at_that_power_factor_per_cm3": {"300 K": 5e+20, "600 K": 8e+20, "900 K": 1e+21}, "seebeck_coefficient_at_that_power_factor_microvolt_per_K": {"300 K": -61, "600 K": -93, "900 K": -117}, "with_a_coefficient_of_at_least_100_microvolt_per_K": {"highest_power_factor_over_relaxation_time_1e10_W_per_m_K2_s": {"300 K": 4.7, "600 K": 46}, "doping_at_that_power_factor_per_cm3": {"300 K": 3e+19, "600 K": 7e+20}, "seebeck_coefficient_at_that_power_factor_microvolt_per_K": {"300 K": -133, "600 K": -100}}, "gap_of_these_bands_eV": 0.85}, "structure": {"cell": {"a": 4.498, "b": 3.996, "c": 11.243, "beta": 90.02}, "sites": [["Sn", "1a", 0, 0, 0], ["Sn", "1a", 0.2268, 0, 0.5114], ["Sn", "1b", 0.4645, 0.5, 0.2675], ["Sn", "1b", 0.7296, 0.5, 0.7713], ["Se", "1a", 0.8785, 0, 0.2418], ["S", "1a", 0.3499, 0, 0.7413], ["S", "1b", 0.3758, 0.5, 0.0357], ["S", "1b", 0.8476, 0.5, 0.543]], "relaxed_in": "r²SCAN+rVV10", "starting_structure": "a calculated one from the Open Quantum Materials Database"}, "ground_state": {"method": "r²SCAN+rVV10", "program": "dft", "energy_above_hull_meV_per_atom": 4, "magnetic_order": "none"}, "notes_on_the_results": {"notes": ["The undoped crystal's own electrons and holes change the coefficient by 10 μV/K or more up to 10¹⁸ per cm³ at 900 K, and the second set's often at heavier doping and lower temperature too. Those values hang on the gap, and on giving electrons and holes the same relaxation time. r²SCAN usually makes a gap too narrow. HSE06 gives these bands a gap of 0.99 eV.", "The bands have a gap of 0.85 eV, against a gap of 0.88 eV without spin–orbit coupling.", "Within 0.3 eV of their bottom, the conduction bands have minima at a point near k = (0, 0.32, 0) (2 valleys), at a point near k = (0.15, 0.5, 0) (2 valleys, in one spin–orbit branch, 0.23 eV higher), at Γ (one valley, 0.25 eV higher) and at a point near k = (0.15, 0.48, 0) (2 valleys, in one spin–orbit branch, 0.26 eV higher). Here k is in the reciprocal axes of the conventional cell. Valleys with a barrier of under 15 meV between them count as one. Where the coupling parts the spins, a valley that is named for a point may lie beside it. Where two bands cross, the interpolation can make the crossing look like a valley.", "The sums count the calculated bands' states within 1.2 eV of the band edges, with BoltzTraP2's limit on the Fermi function's argument (fd._FD_XMAX) set to 60. For the second set, our script finds the mean squared velocity at each energy in bins of 0.005 meV, on up to eight randomly shifted k-meshes.", "BoltzTraP2 interpolated the bands from 5,041 k-points that symmetry leaves distinct, and misses further points near the edges by about 1 meV. The crystal's lattice planes lie up to 11.2 Å apart, so each k-point near a band edge was put on a line of 16 across the zone, at right angles to those planes. As a check, the sums were repeated with lines of half as many, and with a Fourier series that is smoother from one line to the next, each time with other random shifts. That changes the given tables of Seebeck coefficients and conductivities by 1% or less, with a coefficient's size taken as at least 86 μV/K and at most 500.", "The undoped values hang on the gap, and the coefficient above all on the assumption that electrons and holes have the same relaxation time. At 600 K they hold only for a perfect crystal, since a real one's defects can outnumber so few carriers. At 300 K so few carriers cross the gap that they aren't given.", "The highest power factor is sought among the dopings of 10¹⁷ to 10²¹ per cm³ that give the coefficient the carriers' own sign, and leave the Fermi level within 0.5 eV of the gap. At 300 and 600 K its coefficient is under 100 μV/K in size, so the carriers' own conduction of heat would leave a poor thermoelectric.", "The remaining notes are on the crystal's structure and ground state.", "At its size, the gap in r²SCAN+rVV10 is typically 20 to 40% too narrow, by our tests, and can be under half the real one."]}, "run_times": {"this_property": ["r²SCAN single point, 2 runs (8 atoms): 9 s (50 k-points) and 22 s (196 k-points) on 4 vCPUs (AMD EPYC).", "r²SCAN single point with band energies (8 atoms, 100 k-points, bands at 191 k-points): 9 s on 16 vCPUs (AMD EPYC).", "r²SCAN single point with band energies (8 atoms, 100 k-points, bands at 32 k-points): 23 s on 4 vCPUs (AMD EPYC).", "r²SCAN+SOC single point with band energies, 4 runs (8 atoms, 100 k-points): from 19 s (bands at 26 k-points) to 48 s (bands at 259 k-points) on 16 vCPUs (AMD EPYC), summing to 2.3 min.", "r²SCAN+SOC single point with band energies, 19 runs (8 atoms, 100 k-points, bands at 237 k-points): 53 s to 4.9 min each on 16 vCPUs (Intel Xeon), summing to 45 min.", "BoltzTraP2, band interpolation and Boltzmann transport, 3 runs (8 atoms, 16 bands): from 3.0 min (2,541 irreducible k-points) to 6.0 min (5,041 irreducible k-points) on 16 vCPUs (AMD EPYC), summing to 14 min.", "BoltzTraP2, band interpolation and search for valleys (8 atoms, 16 bands, 544 irreducible k-points): 21 s on 4 vCPUs (AMD EPYC).", "Together these used 16 vCPU-hours."]}}